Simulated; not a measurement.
{"formula": "Fe5IrPt2", "space_group": "I4/mmm", "property": "relaxed structure and formation energy", "method": {"name": "r²SCAN", "program": "dft", "known_error": "On magnetic metals in our tests, it missed measured formation enthalpies by 0.08 eV per atom and volumes by 2% on average. Its competing phases and elements may have used any of our builds. Put on one zero, their energies agreed within 0.13 meV per atom in nine of ten, but about one magnetic run in fifty ended in another state."}, "notes": ["A learned potential took the relaxation's first steps, and DFT finished it. No distortion of lower symmetry was looked for, except any that an order of spins or orbitals brings, so the crystal may be unstable against one.", "The values with spin–orbit coupling rest on a further run, with no atom moved and the spins started along c. All the others leave it out.", "The hull is built from a list of measured and predicted phases of these elements, in the same method. Most of those were relaxed by a learned potential and then loosely by DFT, which in a few left the potential's cell as it was.", "In our tests the cohesive energies of 22 transition metals missed by 0.4 eV per atom on average, and a compound carries its elements' errors in proportion.", "The states at the Fermi level are averaged over about 0.1 eV.", "A label such as Fe1 counts that element's sites, in the structure's order.", "The formation energy is relative to ferromagnetic bcc Fe, fcc Ir and fcc Pt.", "Our list of phases has no other structure of this formula, so none was compared.", "r²SCAN puts the magnetic metals Cr, Fe and Co too low in energy beside many of their compounds, so one that has been made can seem unstable, most of all where that element is among its competing phases. In our tests, the formation energies of CoSb, Co₂P, Zr₂Co, HfCo₂, FeGe, FeSi and Cr₃Si lay about 0.1 to 0.2 eV per atom above measured ones, but those of Pt's alloys with Cr or Fe (CrPt₃, FePt, FePt₃ and Fe₃Pt) lay about as far below.", "The magnetic orders were compared without spin–orbit coupling, which is strong on Ir, and can change which is lowest.", "r²SCAN can give a metal moments that are too large, or that the real one lacks, and can choose the wrong order."], "values": {"formation_energy_eV_per_atom": -0.198, "energy_above_hull_meV_per_atom": 54, "cohesive_energy_eV_per_atom": 5.42, "band_gap_eV": 0.0, "states_at_fermi_level_per_eV_per_atom": 0.76, "unenhanced_sommerfeld_coefficient_mJ_per_K2_per_mol_of_atoms": 1.78, "density_g_per_cm3": 13.27, "volume_Å3_per_atom": 13.48, "magnetic_order": "ferromagnetic", "kind_of_order_is_decided_in_this_method": true, "net_moment_μB_per_formula_unit": 17.17, "formation_energy_with_spin_orbit_eV_per_atom": -0.193, "band_gap_with_spin_orbit_eV": 0.0, "states_at_fermi_level_with_spin_orbit_per_eV_per_atom": 0.75, "dimensions_of_bonding": 3, "is_polar": false, "nearest_neighbours_Å": {"Fe–Fe": 2.61, "Fe–Ir": 2.61, "Fe–Pt": 2.61}, "neighbours": {"Fe1": "8 Fe at 2.61 Å and 4 Pt at 2.83 Å [cuboctahedron]", "Fe2": "6 Fe (2 at 2.61 and 4 at 2.83 Å), 2 Ir at 2.61 Å and 4 Pt at 2.61 Å [cuboctahedron]", "Ir": "8 Fe at 2.61 Å and 4 Pt at 2.83 Å [cuboctahedron]", "Pt": "10 Fe (8 at 2.61 and 2 at 2.83 Å) and 2 Ir at 2.83 Å [cuboctahedron]"}, "shortest_distances_of_other_pairs_Å": {"Pt–Pt": 3.36}, "lowest_mixture_of_other_formulas": [{"formula": "Fe3Ir", "space_group": "P4/mmm", "share_of_atoms": 0.5, "formation_energy_eV_per_atom": -0.164, "structure_is_by_analogy": true}, {"formula": "FePt", "space_group": "P4/mmm", "share_of_atoms": 0.5, "formation_energy_eV_per_atom": -0.341, "structure_is_from": "the Materials Project"}], "energy_above_that_mixture_meV_per_atom": 54}, "structure": {"cell": {"a": 5.665, "c": 6.721}, "sites": [["Fe", "2a", 0, 0, 0], ["Fe", "8f", 0.25, 0.25, 0.25], ["Ir", "2b", 0, 0, 0.5], ["Pt", "4c", 0, 0.5, 0]], "relaxed_in": "r²SCAN", "before_relaxation": {"source": "a calculated one from the Alexandria database", "space_group": "I4/mmm", "cell": {"a": 5.374, "c": 7.417}, "sites": [["Fe", "2a", 0, 0, 0], ["Fe", "8f", 0.25, 0.25, 0.25], ["Ir", "2b", 0, 0, 0.5], ["Pt", "4c", 0, 0.5, 0]]}}, "run_times": {"relaxation_and_ground_state": ["The learned potential PET-OMat, first guess at the structure, which DFT may not use (8 atoms): 10 s on 4 vCPUs (AMD EPYC).", "r²SCAN single point, 13 runs: from 9 s (8 atoms, 5×5×5 k-mesh, spin-polarised) to 52 s (16 atoms, 216 k-points, spin-polarised, light settings) on 4 vCPUs (AMD EPYC), summing to 5.7 min.", "r²SCAN single point, 7 runs (spin-polarised): from 8 s (8 atoms, 432 k-points, light settings) to 22 s (16 atoms, 216 k-points, light settings) on 16 vCPUs, summing to 1.8 min.", "r²SCAN relaxation, 6 runs (spin-polarised): from 6 s (8 atoms, 7×7×7 k-mesh, 2 steps) to 52 s (16 atoms, 192 k-points, 8 steps) on 16 vCPUs (AMD EPYC), summing to 2.2 min.", "r²SCAN single point (8 atoms, 432 k-points, spin-polarised, light settings): 45 s on 4 vCPUs (AMD EPYC).", "r²SCAN single point with band energies (8 atoms, 864 k-points, bands at 194 k-points, spin-polarised): 18 s on 16 vCPUs (AMD EPYC).", "r²SCAN single point with density of states (8 atoms, 6×6×6 k-mesh, 12×12×12 k-mesh for the density of states, spin-polarised): 10 s on 16 vCPUs (AMD EPYC).", "r²SCAN+SOC single point with density of states (8 atoms, 6×6×6 k-mesh, 12×12×12 k-mesh for the density of states): 31 s on 16 vCPUs (AMD EPYC).", "Together these used 1.8 vCPU-hours."]}}